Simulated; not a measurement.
{"formula": "Ga2TeS2", "space_group": "Cc", "property": "point defect", "of": {"defect": "N on Te's site"}, "method": {"name": "r²SCAN+rVV10 supercell at one k-point, searched from several starting structures in PBEsol, corrected for its size, and set against HSE06's band edges", "program": "VASP 6.6.1, with our DFT code for the band edges and the permittivity, and pydefect 0.10.1 for the correction", "known_error": "Twenty-four acceptors' levels were 0.26 eV from measured ones on average, and mostly too deep, and localised holes were up to 0.8 eV too deep; formation energies were 0.5 eV off for Schottky and Frenkel pairs, nearly all in halides, and a like calculation of neutral oxygen vacancies was 0.8 eV off."}, "notes": ["Charges from +1 to −1 were calculated, in a supercell of 50 atoms whose images lie 10.5 Å apart. There, at one mean-value k-point, away from Γ, VASP relaxed nine defect structures with PBEsol, and then, with r²SCAN+rVV10, the best at each charge that the defect held. A relaxation stops, often at its first step in the second functional, once it is predicted to gain under 4 meV more in the first or 8 meV in the second, and that gain is counted. One that runs out of steps may have up to 50 meV left. The size correction (after Kumagai and Oba) uses a static permittivity of 9.4 to 14.1 by axis.", "N₂ is taken as no richer than at 1000 K and 1 bar, and all else is at 0 K.", "The remaining notes are on the crystal's structure and ground state.", "The gap in r²SCAN+rVV10 is typically 20 to 30% too narrow, by our tests.", "With spin–orbit coupling a gap in r²SCAN+rVV10 is usually too narrow, so it needn't be nearer the real one than the gap without."], "caution": "Some of these results are doubtful; see the notes after them.", "values": {"host_band_gap_eV": 2.53, "stable_charges": [0, -1], "further_charges_may_be_stable": true, "transition_levels": [{"charges": "0/-1", "above_valence_band_eV": 0.14, "below_conduction_band_eV": 2.39}], "formation_energy_with_fermi_level_at_valence_band_top_eV": {"+1": 3.71, "0": 2.74, "-1": 2.88}, "formation_energy_with_fermi_level_in_mid_gap_eV": 1.61, "growth_for_these_energies": {"favours_the_defect": "most", "chemical_potentials_from_elements_at_0_K_eV": {"N": -1.03, "Te": -0.19}, "in_equilibrium_with": ["the phases into which the crystal would decompose, in its place", "N₂ gas at 1000 K and 1 bar", "solid Ga₂Te₃ from the Materials Project", "solid Ga₇Te₁₀ from the Materials Project"]}, "unpaired_electrons": {"0": 1, "-1": 0}}, "structure": {"cell": {"a": 11.956, "b": 6.483, "c": 7.385, "beta": 119.77}, "sites": [["Ga", "4a", 0, 0.0707, 0], ["Ga", "4a", 0.1481, 0.4065, 0.4809], ["Te", "4a", 0.3529, 0.3598, 0.0979], ["S", "4a", 0.0313, 0.4126, 0.1149], ["S", "4a", 0.1877, 0.0886, 0.6061]], "relaxed_in": "r²SCAN+rVV10", "starting_structure": "a calculated one from the Open Quantum Materials Database"}, "ground_state": {"method": "r²SCAN+rVV10", "program": "our DFT code", "energy_above_hull_meV_per_atom": 58, "magnetic_order": "none"}, "notes_on_the_results": {"notes": ["Aligned by the mean electrostatic potential, HSE06's valence-band top lies 0.32 eV below r²SCAN+rVV10's, and its conduction-band bottom 0.24 eV above r²SCAN+rVV10's, whose gap is 1.97 eV with the supercell's settings. These values leave out spin–orbit coupling, which narrows the ground state's gap by 0.11 eV. Unless it is said below, a deep level stays put while those edges move, so its depth changes by that edge's shift.", "At the level (0/−1) the hole is localised on a single N (one with 3 Ga neighbours), though it is at the point of spreading. Its energy is taken from the orbital that it empties, in the distorted cell with that orbital filled, since r²SCAN would spread it out, and moves with the valence-band top from r²SCAN to HSE06. In our tests holes that spread this far over their neighbours came out 0.2 to 0.3 eV too deep in a cell of the usual size. So this acceptor may really be shallow. It isn't known whether the defect can turn positive, since no starting structure put a second hole into the first one's distortion.", "At a charge of −1, it has 3 Ga at 1.90 Å, where Te had 3 Ga at 2.60 to 2.63 Å, and lies 0.9 Å off the site. At a charge of 0 the defect has the localised hole. 51% of its orbital is on one N, with 7% on one S nearby. The N's 3 bonds to Ga, of 1.90 Å, lengthen by 0.06 Å.", "These energies put the crystal 40 meV per atom above its competing phases of other formulas, so it is taken as level with them, which narrows the chemical potentials' range or fixes them.", "These further numbers aren't settled. The distortion that traps the hole costs 0.35 eV, so that its light would peak at 2.05 eV.", "Only the nearest neighbours are listed, so longer bonds may be left out. HSE06 often makes so wide a gap too narrow, by a few tenths of an eV or, in the widest, by over 2 eV, so levels may lie further from one edge or both than is given, and one just inside the true gap may be missed. The edges' error also passes into the formation energies of charged states, and of those with a shallow or localised carrier.", "The remaining notes are on the crystal's structure and ground state.", "The crystal lies 58 meV per atom above another structure of this formula, one from the Materials Project in space group I4_1md."]}, "run_times": {"this_property": ["Our DFT code, r²SCAN single point, 2 runs (10 atoms): 8 s (36 k-points) and 23 s (180 k-points) on 4 vCPUs (AMD EPYC).", "Our DFT code, r²SCAN single point with band energies (10 atoms, 36 k-points, bands at 90 k-points): 10 s on 16 vCPUs (AMD EPYC).", "Our DFT code, r²SCAN single point with band energies, 3 runs (10 atoms): from 8 s (36 k-points, bands at 5 k-points) to 23 s (100 k-points, bands at 4 k-points) on 4 vCPUs, summing to 42 s.", "Our DFT code, HSE06 single point with band energies (10 atoms, 36 k-points, bands at 1 k-point): 84 s on 16 vCPUs (Intel Xeon).", "Our DFT code, r²SCAN DFPT Γ-point phonons, permittivity and Born charges with their ground state (10 atoms, 60 k-points, further k-points of its own for the field's response): 44 s on 16 vCPUs (AMD EPYC).", "pydefect, finite-size charge corrections, 11 runs: 2 to 4 s each on 4 vCPUs, summing to 30 s.", "Its runs, timed or not, include those on the perfect crystal, and any on an element, but not those behind its hull of competing phases."]}}